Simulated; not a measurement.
{"formula": "V4Mn3Ir", "space_group": "Pmmm", "property": "optical response and colour of a metal", "method": {"name": "r²SCAN", "program": "dft", "known_error": "In our tests on 21 metals, its reflectance near 633 nm missed the measured one by 4 percentage points in the median, but by 19 to 28 in copper, TiN and AuAl₂, and in an earlier test by 38 in VN."}, "notes": ["The spectrum is that of independent particles, without local fields or spin–orbit coupling. The free electrons' damping isn't calculated, but taken as 0.1 eV. The transitions between bands are smeared by 0.1 eV, and their lifetimes, which would smooth peaks and dips, are left out.", "A reflectance is a flat surface's at normal incidence, and the colour is that of its mirror reflection in daylight. They and ε are means over polarisations. The film is free-standing and has that mean ε, and the sunlight is AM1.5G. The sphere is far smaller than the wavelength, and a value for a range is a mean over photon energy. The dip is the lowest clear local minimum from 390 to 750 nm, and its place is only rough.", "These are the figures of the magnetic order that is given, and can change much with that order. The plasma energy and colour can be far off if the moments are false.", "The lowest plasmon is taken as the first energy at which ε₁ rises through zero with an ε₂ under 2, or under 5 if that zero is sharp. The strongest peak of energy loss can lie far higher. Over 8 eV ε₁ often grazes zero, so the plasmon can be many eV wide, and another zero could have counted. Its energy hasn't been tested against measurement.", "The remaining notes are on the crystal's structure and ground state.", "r²SCAN can give a metal moments that are too large, or that the real one lacks, and can choose the wrong order.", "r²SCAN's large moments on V or Mn made several metals' volumes over 5% too large in our tests."], "structure": {"cell": {"a": 2.978, "b": 4.287, "c": 8.571}, "sites": [["V", "1a", 0, 0, 0], ["V", "1c", 0, 0, 0.5], ["V", "2r", 0, 0.5, 0.2477], ["Mn", "1f", 0.5, 0.5, 0], ["Mn", "2s", 0.5, 0, 0.2485], ["Ir", "1h", 0.5, 0.5, 0.5]], "relaxed_in": "r²SCAN", "starting_structure": "a calculated one from the Alexandria database"}, "values": {"unscreened_plasma_energy_of_free_electrons_eV": 4.33, "least_unscreened_plasma_energy_over_polarisations_eV": 3.92, "polarisation_of_plasmon_and_onset": "along a", "lowest_plasmon_eV": 14.92, "interband_onset_eV": null, "reflectance_percent": {"450 nm": 50, "550 nm": 50, "633 nm": 54, "650 nm": 55}, "permittivity_at_633_nm": {"ε1": 1.7, "ε2": 22}, "dip_in_reflectance": {"wavelength_nm": 420, "reflectance_percent": 49}, "interband_ε2": {"0.5 eV": 68, "0.75 eV": 41, "1 eV": 31, "1.25 eV": 25, "1.5 eV": 24, "2 eV": 21, "3 eV": 19, "5 eV": 11}, "colour_CIELAB": {"L*": 77, "a*": 2, "b*": 1, "C*": 2}, "sunlight_absorbed_by_an_opaque_piece_percent": 43, "daylight_through_a_10_nm_film_percent": 22, "width_of_hyperbolic_range_eV": 0.0, "absorption_of_a_small_sphere_in_water_um2_per_um3": {"400 to 700 nm": 12, "700 to 1350 nm": 5.1}, "mean_interband_ε2_from_800_to_2500_nm": 35}, "ground_state": {"method": "r²SCAN", "program": "dft", "energy_above_hull_meV_per_atom": 65, "magnetic_order": "ferrimagnetic"}, "notes_on_the_results": {"notes": ["The free electrons' plasma energy is 4.33 eV (4.6 along a, 4.5 along b and 3.9 along c). The plasmon is given for light polarised along a, where the crystal conducts best. That polarisation's ε₁ first rises through zero at 0.97 eV, but with an ε₂ of 32 that is too damped to count as a plasmon. The lowest zero that is sharp, or has little loss, is the plasmon at 14.92 eV.", "For light polarised along a, the ε₂ of the transitions between bands is already over 1 at 0.3 eV, the lowest energy that is looked at, so no onset is given. A clear window, in which it stays under 1 just above the plasmon, is looked for only where the plasmon lies under 5 eV.", "At 633 nm, by axis, ε is −0.63 + 22i along a, 4.4 + 23i along b and 1.4 + 20i along c. Depending on the polarisation, it reflects 56% along a, 53% along b and 52% along c, a contrast of 3 points by the unrounded values.", "The absorption of a small sphere of it in water has no strong, clear peak between 0.5 and 5 eV, but rises to 46 μm² per μm³ by 5 eV. The sphere's plasmon needs ε₁ near −3.5 and a small ε₂.", "From 0.97 eV to 1.43 eV, ε₁ is negative for one polarisation and positive for another, and that is the widest of several such stretches. But to count as hyperbolic it has to be larger in size than ε₂ in both, and no such range is 0.05 eV wide. Within that stretch it comes nearest at 1.32 eV, where ε is 4.4 + 33i along a, 3.7 + 19i along b and −4.3 + 25i along c."]}, "run_times": {"this_property": ["r²SCAN single point with independent-particle optics (8 atoms, 768 k-points, 384-point k-mesh for the optics, 135 bands, k·p interpolation between the k-points, spin-polarised): 1.9 min on 16 vCPUs (Intel Xeon)."]}}